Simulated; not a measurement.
{"formula": "CsLaTa2O7", "space_group": "P4/mmm", "property": "refractive index and optical absorption", "method": {"name": "r²SCAN by independent particles, moved to HSE06's gap, without excitons, local fields, phonons or spin–orbit coupling", "program": "dft", "known_error": "In our tests on 54 crystals with direct gaps over 1.2 eV, it missed the refractive index measured below the gap by 3% on average, while Abbe numbers were about a quarter too high, and absorption near the edge was often only half the measured."}, "notes": ["r²SCAN misplaces the f levels of La, so the transitions from or to them are unreliable.", "The onsets share the error of HSE06's gap. In our tests on 25 oxides of early transition metals to which it gave 2 to 4 eV, HSE06 missed the measured gap, mostly an edge of absorption, by 0.4 eV on average, and was usually too wide.", "The remaining notes are on the crystal's structure and ground state.", "The gap in r²SCAN is typically 20 to 30% too narrow, by our tests."], "caution": "Some of these results are doubtful; see the notes after them.", "values": {"refractive_index_at_long_wavelengths": 1.96, "electronic_permittivity": 3.86, "refractive_index_at_589_nm": 2.0, "refractive_index_at_589_nm_by_polarisation": {"across c": 1.98, "along c": 2.03}, "birefringence_at_long_wavelengths": 0.052, "birefringence_at_589_nm": 0.05, "abbe_number": 38, "onset_of_direct_absorption_at_1_per_μm_eV": 4.92, "onset_above_band_gap_eV": 1.09, "onset_of_direct_absorption_at_10_per_μm_eV": 5.76, "direct_absorption_at_589_nm_per_μm": 0, "efficiency_of_an_ideal_solar_cell_0.5_μm_thick_by_direct_absorption_percent": 0.0}, "structure": {"cell": {"a": 3.895, "c": 11.415}, "sites": [["Cs", "1a", 0, 0, 0], ["La", "1b", 0, 0, 0.5], ["Ta", "2h", 0.5, 0.5, 0.3013], ["O", "1d", 0.5, 0.5, 0.5], ["O", "2h", 0.5, 0.5, 0.1452], ["O", "4i", 0, 0.5, 0.3381]], "relaxed_in": "r²SCAN", "starting_structure": "a calculated one, made by putting other elements into a structure from the Materials Project or the Crystallography Open Database and relaxing it with the learned potential PET-OMat"}, "ground_state": {"method": "r²SCAN", "program": "dft", "energy_above_hull_meV_per_atom": 3, "magnetic_order": "none"}, "notes_on_the_results": {"notes": ["Every transition is moved up by 1.07 eV, which makes the least direct gap 4.07 eV, as in HSE06. The band gap in HSE06 is 3.83 eV, and without phonons nothing is absorbed between the two.", "The transition across r²SCAN's least direct gap, at Γ, is forbidden or nearly so: its Kane energy 2|p|²/m is under 0.01 eV. The first transition at that point whose mean Kane energy is 1 eV or more lies 0.93 eV higher.", "Direct absorption that is under 1 per μm, but can still matter in a thick piece, begins at the least direct gap of 4.07 eV.", "Some polarisation reaches 1 per μm at 4.90 eV, and at 5.93 eV all of them do, a spread of 1.03 eV. By axis, it is first reached at 4.90 eV across c and 5.93 eV along c.", "Up to 11 eV, the mean ε₂, smoothed by 0.1 eV, has peaks of 6.5 at 8.1 eV and 4.5 at 10.7 eV.", "Spin–orbit coupling, which is left out, narrows the least direct gap by 0.05 eV, and may move the onsets by as much."]}, "run_times": {"this_property": ["HSE06 single point with band energies (11 atoms, 50 k-points, bands at 5 k-points): 12 s on 16 vCPUs (AMD EPYC).", "r²SCAN single point with independent-particle optics (11 atoms, 100 k-points, 50-point k-mesh for the optics, 103 bands, k·p interpolation between the k-points): 80 s on 4 vCPUs (Intel Xeon).", "r²SCAN single point with independent-particle optics (11 atoms, 100 k-points, 1 k-point for the optics, 41 empty bands): 12 s on 4 vCPUs (Intel Xeon).", "Together these used 9.3 vCPU-minutes."]}}